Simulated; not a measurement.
{"formula": "VO(TeO3)", "space_group": "P2_1/c", "property": "vacancy", "of": {"defect": "Te vacancy", "charge": 0}, "method": {"name": "r²SCAN+U (U = 1 eV on V) supercell, relaxed in a fixed cell", "program": "dft", "known_error": ""}, "notes": ["Only the neutral defect was calculated, though in a crystal with a gap a charged one may cost less.", "The values leave out spin–orbit coupling.", "The remaining notes are on the crystal's structure and ground state.", "r²SCAN+U can choose the wrong magnetic order, or give one to a crystal that really has none.", "A U can give moments to a compound with one d electron that really has none, as it does the metal SrVO₃, and VO₂, whose ions really pair."], "caution": "Some of these results are doubtful; see the notes after them.", "structure": {"cell": {"a": 5.114, "b": 4.944, "c": 12.675, "beta": 106}, "sites": [["V", "4e", 0.1182, 0.2237, 0.067], ["Te", "4e", 0.3223, 0.195, 0.3341], ["O", "4e", 0.0723, 0.0769, 0.2019], ["O", "4e", 0.126, 0.0491, 0.4304], ["O", "4e", 0.2391, 0.548, 0.5142], ["O", "4e", 0.4456, 0.1121, 0.6597]], "relaxed_in": "r²SCAN+U (U = 1 eV on V)", "starting_structure": "a calculated one from the Materials Project"}, "values": {"formation_energy_with_its_atom_put_in_its_element_eV": null, "element_as": null, "change_of_net_moment_muB": null}, "ground_state": {"method": "r²SCAN+U", "program": "dft", "energy_above_hull_meV_per_atom": 0, "magnetic_order": "ferromagnetic"}, "notes_on_the_results": {"notes": ["Those differ slightly, which adds to the error of any difference between the runs, and can by itself fail a check.", "Its energy isn't settled. It changes the moments of atoms over 5.1 Å away by up to 0.7 μB, so the supercell has left the crystal's magnetic state. In a supercell of 96 atoms that repeats every 10.2 Å, the calculation gave 2.62 eV for the vacancy, against trigonal Te (space group P3_121). The cell's net moment changed by −4.00 μB. A lone vacancy's energy in this crystal may be very different, so nothing here counts as a value. A learned potential (PET-OMat) gave DFT its first guess. Six further starting structures for DFT had a new bond between two of the vacancy's anions, or one anion moved into the empty site. One of the second kind gave the lowest form.", "The remaining notes are on the crystal's structure and ground state.", "Another structure of this formula, a measured one (COD 1530411) in space group P2_1/c too but with its atoms arranged differently, lies 10 meV per atom above the crystal.", "The gap depends on the magnetic order: on the k-points of the final runs in r²SCAN+U, an order with opposed spins at +1.2 meV per V has a gap about 0.4 eV wider than the given order's."]}, "run_times": {"this_property": ["The learned potential PET-OMat, relaxations of a supercell with a vacancy (95 atoms, 1 defect position): 70 s on 16 vCPUs (Intel Xeon).", "r²SCAN+U relaxation in a fixed cell, 7 runs (6 k-points, spin-polarised): from 1.9 min (96 atoms, 6 steps) to 18 min (95 atoms, 27 steps) on 16 vCPUs (Intel Xeon), summing to 67 min.", "r²SCAN+U single point, 6 runs (spin-polarised): from 22 s (24 atoms, 72 k-points) to 3.8 min (95 atoms, 18 k-points) on 16 vCPUs (Intel Xeon), summing to 16 min.", "r²SCAN+U single point (24 atoms, 24 k-points, spin-polarised): 27 s on 4 vCPUs (Intel Xeon).", "r²SCAN+U relaxation in a fixed cell (95 atoms, 6 k-points, spin-polarised, 25 steps): 85 min on 16 vCPUs (Intel Xeon).", "Together these used 45 vCPU-hours.", "Its runs, timed or not, include those on the perfect crystal, but not any shared ones behind its element's energy."]}}